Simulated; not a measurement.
{"formula": "La2MoCrC3", "space_group": "Cm", "property": "orbital make-up of the electronic states", "method": {"name": "r²SCAN, with Löwdin's projections of the states", "program": "our DFT code", "known_error": "In our tests on 61 crystals, our DFT code and VASP agreed within 0.05 eV on a centre and 1 point on a share nine times in ten, but another choice of orbitals often changes a share by 10 to 60% of itself, and typically moves a centre by 0.1 eV, or by 0.3 for an early metal's d and 0.7 for a metal's p."}, "notes": ["Our DFT code projects the states on free atoms' orbitals, made orthogonal by Löwdin's method, and our own script averages over energy, so counts and shares are approximate.", "A shell's centre is the mean energy of the middle 80% of its filled states, over all its element's atoms, and its marks are the means around their 10% and 90% points. Its count includes its share of the bonds, so a formally empty shell has one too.", "Energies are from the Fermi level, and states are counted down to −12 eV, or −17 for La 5d, Mo 4d, Cr 3d and C 2p. A shell may have gaps between its marks, so its centre is a mean and needn't be a level. Weight in a distant band can pull a mark far out, and the centre too.", "Densities of states are of both spins, and are converged to about 5%, except beside narrow peaks and in dips. Those at the Fermi level are averaged over about 0.1 eV, so beside a steep edge they take in its tail.", "The rest of the states lies in shells that aren't named, such as most elements' outer s, or in no orbital, as between the atoms. Most metals' empty p shells aren't projected on, so their neighbours' counts and shares take in part of that weight.", "The d shell of La is wide enough to take in part of the neighbours' states, so its weight in the filled states and at the Fermi level can be too high.", "The f shell of La is empty in the free atom, so its count is mixed in from other states, and its weight in the filled states and at the Fermi level depends much on the projection.", "The remaining notes are on the crystal's structure and ground state.", "r²SCAN puts the magnetic metals Cr, Fe and Co too low in energy beside many of their compounds, so one that has been made can seem unstable, most of all where that element is among its competing phases.", "r²SCAN can give a metal moments that are too large, or that the real one lacks, and can choose the wrong order."], "values": {"filled_shells": {"La 5d": {"electrons_per_atom": 2.1, "centre_eV": null, "lower_mark_eV": null, "upper_mark_eV": -0.4}, "La 4f": {"electrons_per_atom": 0.2, "centre_eV": -1.95, "lower_mark_eV": -6.2, "upper_mark_eV": -0.3}, "Mo 4d": {"electrons_per_atom": 4.9, "centre_eV": null, "lower_mark_eV": null, "upper_mark_eV": -0.5}, "Cr 3d": {"electrons_per_atom": 4.9, "centre_eV": -2.39, "lower_mark_eV": -5.8, "upper_mark_eV": -0.5}, "C 2p": {"electrons_per_atom": 3.2, "centre_eV": -3.13, "lower_mark_eV": -4.7, "upper_mark_eV": -1.5}}, "states_at_the_fermi_level_per_eV_per_atom": 0.52, "mean_states_per_eV_per_atom_in_ranges_from_the_fermi_level": {"−1.5 to 0 eV": 0.54, "−0.3 to 0 eV": 0.47, "0 to 0.3 eV": 0.44, "0 to 1.5 eV": 0.57}, "shares_at_the_fermi_level_percent": {"Mo 4d": 26, "Cr 3d": 25, "La 5d": 25, "C 2p": 13, "La 4f": 5, "the rest": 6}, "states_at_the_fermi_level_per_eV_per_atom_of_its_element": {"La 5d": 0.47, "La 4f": 0.092, "Mo 4d": 0.94, "Cr 3d": 0.93, "C 2p": 0.15}}, "structure": {"cell": {"a": 12.197, "b": 3.49, "c": 5.971, "beta": 118.66}, "sites": [["La", "2a", 0, 0, 0], ["La", "2a", 0.2003, 0, 0.6163], ["Mo", "2a", 0.434, 0, 0.4819], ["Cr", "2a", 0.7658, 0, 0.115], ["C", "2a", 0.3456, 0, 0.0878], ["C", "2a", 0.6046, 0, 0.8154], ["C", "2a", 0.8464, 0, 0.5087]], "relaxed_in": "r²SCAN", "starting_structure": "a calculated one from the Open Quantum Materials Database"}, "ground_state": {"method": "r²SCAN", "program": "our DFT code", "energy_above_hull_meV_per_atom": 60, "magnetic_order": "antiferromagnetic"}, "notes_on_the_results": {"notes": ["Part of La 5d lies far down, among the s bands, which pull its lower mark down to −9.4 eV, and can pull its centre too, which comes out at −2.81 eV, so neither is given as a value.", "Part of Mo 4d lies far down, among the s bands, which pull its lower mark down to −7.8 eV, and can pull its centre too, which comes out at −3.07 eV, so neither is given as a value.", "Within 1.5 eV of the Fermi level the density of states, per eV and atom and averaged over about 0.1 eV, is highest (0.79) at +1.40 eV. Within 1.5 eV of the Fermi level it is lowest (0.32) at the lower end of that range."]}, "run_times": {"this_property": ["Our DFT code, r²SCAN single point with density of states (14 atoms, 240 k-points, 1,254-point k-mesh for the density of states, spin-polarised): 4.1 min on 16 vCPUs (AMD EPYC)."]}}